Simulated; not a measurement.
{"material": "amorphous Al₅₉Si₂₆Zr₁₅ oxide", "nominal_atomic_percent": {"Al": 21.81, "O": 63.03, "Si": 9.61, "Zr": 5.55}, "how_its_cells_were_made": "The learned potential PET-MAD-S 1.6 cooled 6 melts of about 100 atoms (starting temperature 3600 to 4000 K) at 79 to 87 K/ps, with its pressure corrected to DFT's, to 45% of their starting temperature, and then to 300 K in a few ps. VASP, in r²SCAN+rVV10 without spin, then relaxed each glass's atoms and volume at 0 K. Springs kept the hot anions from pairing. So fast a quench leaves more disorder than a real glass has, and the composition may really crystallise or unmix.", "cell": "Number 6 of 6. One cell's values scatter about the glass's.", "atoms_in_the_cell": {"Al": 22, "O": 63, "Si": 10, "Zr": 5}, "structure": {"method": "A learned potential's quench, last relaxed in r²SCAN+rVV10 by our DFT code.", "cubic_cell_side_angstrom": 10.564, "positions_angstrom": {"Al": [[4.24, 2.68, 3.03], [6.45, 6.37, 5.31], [1.3, 4.87, 1.44], [3.6, 7.08, 1.64], [7.34, 1.26, 2.24], [8.6, 5.37, 7.0], [5.05, 7.86, 9.56], [7.3, 7.94, 7.71], [8.2, 4.17, 1.28], [7.11, 0.79, 7.86], [3.96, 0.13, 8.64], [0.6, 7.22, 2.85], [4.75, 4.8, 0.98], [8.22, 8.32, 0.05], [10.17, 0.2, 6.39], [0.78, 0.87, 4.23], [1.15, 8.71, 7.94], [2.39, 9.21, 10.23], [2.8, 3.12, 9.7], [10.23, 7.43, 6.07], [6.14, 3.57, 6.63], [1.33, 3.88, 4.19]], "O": [[0.77, 2.42, 3.52], [5.33, 6.48, 1.83], [1.37, 9.94, 0.8], [6.62, 1.86, 6.38], [10.31, 1.17, 1.32], [9.19, 6.99, 10.06], [6.46, 10.2, 4.85], [3.18, 3.88, 3.9], [0.72, 5.51, 9.2], [5.15, 6.06, 9.64], [7.77, 2.49, 1.11], [8.2, 10.37, 2.36], [10.4, 2.29, 9.5], [4.61, 8.96, 8.28], [9.27, 9.71, 10.5], [4.07, 0.5, 6.8], [2.88, 5.75, 5.82], [4.15, 9.55, 2.4], [9.04, 3.87, 7.84], [2.54, 3.89, 8.16], [5.92, 7.45, 6.58], [0.63, 6.52, 1.1], [7.77, 5.39, 2.4], [1.86, 10.21, 3.71], [3.07, 5.41, 1.29], [9.97, 3.93, 1.11], [10.18, 5.58, 6.24], [5.36, 3.6, 2.07], [5.83, 0.84, 1.29], [7.06, 7.36, 3.96], [7.48, 6.06, 8.3], [1.45, 3.59, 5.92], [1.03, 8.05, 9.59], [7.8, 1.92, 9.13], [7.35, 1.95, 3.82], [2.3, 9.82, 8.55], [4.83, 1.69, 4.34], [3.83, 10.41, 10.5], [7.12, 9.7, 7.34], [4.37, 3.51, 10.33], [6.07, 3.83, 8.35], [3.79, 8.74, 4.88], [9.77, 10.56, 4.67], [7.6, 7.94, 1.65], [10.21, 7.64, 4.31], [10.29, 9.17, 7.03], [7.19, 4.86, 5.97], [0.95, 5.29, 3.17], [8.49, 7.3, 6.53], [3.42, 1.55, 1.98], [5.14, 5.59, 4.48], [9.14, 1.22, 7.33], [6.98, 4.53, 10.54], [6.81, 8.24, 9.53], [2.93, 1.64, 8.78], [1.17, 0.98, 6.05], [2.41, 7.75, 2.83], [1.28, 7.33, 6.93], [5.61, 0.98, 8.92], [4.44, 3.62, 6.14], [10.22, 8.87, 2.25], [1.62, 3.25, 0.52], [3.62, 7.92, 0.11]], "Si": [[3.91, 4.8, 5.09], [4.25, 0.31, 1.42], [0.2, 6.74, 10.07], [6.44, 5.2, 9.15], [10.37, 10.07, 1.06], [0.09, 2.53, 0.53], [9.19, 2.43, 8.44], [6.89, 6.72, 2.43], [3.02, 9.17, 3.55], [6.31, 1.26, 4.82]], "Zr": [[5.09, 9.33, 6.25], [1.42, 5.28, 7.18], [6.12, 2.38, 10.31], [8.64, 9.07, 3.65], [2.76, 2.18, 6.83]]}}, "density": {"method": "The volume that VASP's r²SCAN+rVV10 gave after the learned potential's quench.", "known_error": "It was 4% from the measured density (root mean square) in 45 oxide glasses and dense films.", "g_per_cm3": 3.29}, "thermal_conductivity": {"method": "Calculated by the harmonic theory of Allen and Feldman, in r²SCAN+rVV10 without spin, by our plane-wave PAW DFT code. That relaxed the cell's atoms again at its volume, to 0.003 eV/Å, and found its force constants by perturbation theory, at 500 eV and Γ. They were interpolated to 4×4×4 wavevectors, with the long-ranged forces of the Born charges. A mode's diffusivity sums its couplings to the others by the heat flux, and we gave that sum's delta function a Gaussian's standard deviation of 1.5 meV, which is four spacings of the lower half of the modes. The modes have Bose–Einstein statistics, and the structure is frozen at every temperature. Anharmonicity, the long free paths of sound waves, any electrons' heat and a film's interfaces are left out.", "known_error": "It usually reads low, and it failed its check on films. For about 55 bulk oxide glasses at room temperature, it gave a median 0.8 of the measured value, and 0.65 to 1.1 for eight in ten. About a quarter of those were measured as diffusivities, which we multiplied by our own heat capacities. For 19 oxide and nitride films the median was 0.8 too, but that range was 0.5 to 1.6, and it predicted the changes between one laboratory's films no better than assuming none. In–Zn and In–Ga–Zn oxides read 0.45 to 0.75, and no oxide of Hf or Zr could be checked. Other temperatures are nearly unchecked, and the cold values can be much lower still, as Si₃N₄'s was at 100 K.", "at_300_k_w_per_m_k": 1.14, "along_x_y_and_z_at_300_k_w_per_m_k": [1.07, 1.26, 1.09], "by_temperature_w_per_m_k": {"100 K": 0.476, "150 K": 0.719, "200 K": 0.903, "250 K": 1.04, "300 K": 1.14, "400 K": 1.27, "500 K": 1.35, "600 K": 1.39}}, "dielectric_response": {"method": "Perturbation theory in r²SCAN+rVV10 by our DFT code, on a shifted 2×2×2 mesh, with the ions' part from the harmonic modes at Γ. One soft mode can dominate that part in a cell.", "known_error": "These weren't themselves checked against measurements. In 356 oxide cells both constants were a median 2% above those of a method in VASP, whose static constant erred by about 25% against measured oxides. That one was 1.6 to 1.8 times too high for five of nine films with much La or Zr, and only 0.4 to 0.6 of the four highest measured constants, those of Nb₂O₅, SrTa₂O₆, LaLuO₃ and a bismuth borate.", "electronic_dielectric_constant": 2.91, "static_dielectric_constant": 8.6, "mean_born_charges_e": {"Al": 2.82, "O": -1.86, "Si": 3.21, "Zr": 4.59}}, "run_times": ["r²SCAN+rVV10 relaxation, perturbation theory with a field and Allen–Feldman sums in our DFT code (100 atoms): 370 s on 16 vCPUs (AMD EPYC)."]}